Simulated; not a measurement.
{"film": "Co", "face": "Co(0001)", "precursor": "CoCp(CO)2", "co_reactants": ["O2", "CH3OH"], "abbreviations": {"CpH": "cyclopentadiene, C5H6", "Cp": "cyclopentadienyl, C5H5"}, "about": "A calculated cycle of thermal atomic layer deposition (ALD), in growth on one face of the film itself, so it says nothing of nucleation on another material. Its values are calculated, and use a measurement only where they say so. The precursor and the process may never have been tried, and volatility wasn't calculated. * marks an adsorbed species, (g) a gas and (s) a solid. Formulas show which atoms are joined, and no multiple bonds.", "caveat": "In rev-vdW-DF2's tests of this slab with Cl, CO and an adatom, a finer k-mesh than the energies' moved an energy of adsorption by up to 0.02 eV (1.2%), a wider cell (where the site was the same) by 0.01 eV (0.7%), and more held layers by 0.02 eV (0.9%), where the percentages are of those energies' mean size. r²SCAN+rVV10 makes the clean slab a stronger magnet than rev-vdW-DF2 does (1.80 μB an atom against 1.67), and can stand apart on it: counted from CH₄ and H₂, it puts a C atom 0.67 eV higher, against at most 0.13 on the pure metals without spin.", "series": ["Thermal ALD on Co(0001) with O2 and then CH3OH, in which the metal's precursor changes", "Thermal ALD on Co(0001) from CoCp(CO)2, in which the co-reactant changes", "Thermal ALD from CoCp(CO)2 and O2 and then CH3OH, in which the film or its face changes"], "conditions": "CoCp(CO)2 at 10 Pa for 2 s, then O2 at 100 Pa for 10 s, then CH3OH at 100 Pa for 10 s, each followed by 5 s in vacuum.", "method": {"slab": "The slab was cut from the crystal at rev-vdW-DF2's lattice (a = 2.478, c = 4.003 Å), and is 6.0 Å thick, with its lowest 50% of atoms held. It's a magnet in rev-vdW-DF2, with up to 1.7 μB on an atom, and the learned potentials that proposed its structures take no spin.", "dft": "Plane-wave PAW DFT in our DFT code. Each adsorbed fragment and each step was calculated alone on a slab about 11 to 14 Å wide. Learned potentials proposed poses and paths, and rev-vdW-DF2 gave the structures and the adsorbates' harmonic vibrations. r²SCAN+rVV10, optB88-vdW and RPBE are single points on those. optB88-vdW is close kin to rev-vdW-DF2, so their agreement shows little. RPBE has no dispersion, and can leave a molecule unbound on those structures, which acts as a false barrier to its landing, so its kinetics means little for bulky precursors.", "network": "The steps were listed by rule: the loss of each ligand, the scissions of small fragments, chosen transfers of H and of ligands, and the ways to volatile products. A step outside that list may be faster. A metal complex or silane that any of our cycles doses is taken only in the pose in which it lands, even where a step makes it on the face. Some have a form that is lower by 0.2 to about 2 eV, so such a step can be far too slow. A larger ligand breaks down only by the one or two routes that a rough search with the learned potential PET-MAD found easiest, and takes H in one order. That choice matters: for one Ru precursor, adding other cycles' carbon fragments cut the growth 7 to 600 times, and the precursor's own deposition thousands of times.", "rates": "Harmonic transition-state theory, on the adsorbates' own modes less a saddle's lowest, with those under 50 cm⁻¹ raised to that, and ideal gases with their full entropy. There's no tunnelling, and equivalent paths count once. Diffusion and a molecule's landing in its adsorbed state are assumed to have no barrier. An atom joins or leaves a solid, with no barrier, as a bare adatom. On a flat face a lone one usually lies well above the solid, so the last ligand may leave more easily at a real step or island. A metal atom can also do so with one of the face's O, as at a kink, and in a further run with one halogen. Either can give etching, which may or may not be real. Where DFT's layers of a compound film's own elements, or of Al or Zn, gather into islands, atoms also pass straight between those and the solids, which can speed etching as well as growth, though a step's values are a lone adatom's. Other atoms first have to leave theirs.", "simulation": "Our own mean-field rate equations, with 15 sites a nm² and nothing fitted to measurements, ran from the clean face for up to 100 cycles. Residues can go on building up for thousands, so even a growth that isn't marked as still changing may later fall, or stop. By-products never return, one with a metal, Si or B but no C or H leaves no faster than its vapour pressure in that functional allows (where it isn't also a reactant, and the calculated solids and 100 Pa of O2 can make it up; RPBE's is often many powers of ten above the others', and can give false etching), and the face keeps its structure. In a cycle, residues stay on top and block the face, and a solid that their chemical potentials favour is only noted. The precursor was also run by itself, on the steps that all its cycles on this face share, and once more with its metal's carbides, nitrides, oxides and phosphides free to grow and one atomic layer of the film within reach. Any carbon of its own can also become graphite, with no barrier, in a third such run, and in no other. In those three its own O, and its N except on a nitride, are crowded as its other fragments are. No other solid has a surface of its own, so the model can miss the growth of an oxide that ends a real window. The cycles ended sooner only where they repeated exactly, or were very slow to integrate. Any others are marked as still changing if their deposit varied by over 5% plus 0.005 atoms a nm² in the last 30, unless they swing. A swing's mean can depend on the time steps. Bare foreign adatoms that are under 1e-20 a site name no solid, unless the face also holds islands of them, or bare carbon chains.", "crowding": "A fragment's binding weakens as in DFT's layers of it, or of one with the same two or more atoms other than H, and steeply beyond the densest, which a small cell can make too sharp for a large ligand. Any other, and NH3, is raised by the layer's spreading pressure times its van der Waals footprint, and if it's volatile by at most its binding. Any attraction in DFT's layers is left out, unless single atoms gather into islands. A gas with a calculated vapour pressure counts as volatile above 1e-4 Pa, a sharp switch that can itself start or stop the growth. Only this cycle's own layers lend their curves, so another cycle on this face may crowd the same fragment differently. A molecule that may lie on top of the layer takes almost no room, so one that evaporates slowly can pile up past a layer. A metal complex's saddle is raised as its reactants are, and any other by the mean of its two sides. There are no hydrogen bonds between unlike species, so NH3 and H2O are hindered too much. In 5678 of our rev-vdW-DF2 calculations of a fragment or a saddle in a layer of another, made after this rule was chosen, the mean rise was 0.52 eV, and 0.80 eV by this rule, whose mean error was 0.50 eV (77% of the rises' mean size). 40% of those layers were of O, CO, Cl or F, and 75% on pure metals. A full layer can jam, since a step's products need their whole size in it, which can give a false lack of growth. Growth can be very sensitive to those sizes: making one residue 7% smaller cut one cycle's a hundredfold, and giving fragments that differ only in H their own sizes, in place of one, moved some onsets by over 200 K, in several functionals alike. The model also assumes that H crowds only H, that bare metal atoms crowd only each other, that a co-reactant's own O, N, halogen, Si, B, Al or Zn species crowd only each other (but for O beside a halide or oxide precursor), and that all the rest crowd each other. In DFT's layers those groups do crowd each other. The assumption stands in for a real layer's defects and for reactions on top of it, so the groups' amounts can add up to more than a real face holds. One further run has a single group. Where a layer was calculated in two cells, and its lone fragment binds more strongly in the wider one than in the narrower, that gain is left out, as is any smaller repulsion."}, "checks_against_measurements": ["This model missed our pass mark against published processes (70% of each outcome right, and temperatures within 50 K, better than guessing their median and 75% in order). So did an earlier version, whose cases guided its changes. It ran at its own doses, on flat faces, and is fitted to no case, but wasn't built blind to any. Growth counted, self-limited or not, at any temperature that the paper tried, unless one foreign solid stayed favoured. The figures are rev-vdW-DF2's. Its new cases are too few for a pass. Of 6 processes that grew the metal, it grew it in 3, but all of those are just old cases with one more dose. In 6 that grew an oxide or a nitride, it grew no metal, but nothing else either. For 7 precursors, its temperatures of decomposition were a mean 219 K from the published ones (42% of the absolute temperature; +162 K with its sign), or 120 K (23%; +40 K) if their carbon can become graphite, against 85 K for guessing their median. Many of the published ones are only upper bounds, and one is disputed. On the old cases, which are no test of the changes, it grew the metal in 19 of the 24 that did (RPBE in 4, and rev-vdW-DF2 in 2 if every adsorbate crowds every other), and wrongly in 3 of the 11 that didn't. It was off by 78 K (16%; +58 K) in 18 lowest reported temperatures of growth, against 47 K for guessing, and by 267 K (50%; +255 K) in 8 of decomposition, or 126 K (24%; +37 K) with graphite, against 86 K. Temperatures outside 50 to 650 °C count as those ends, and without graphite 9 of the 15 precursors didn't decompose below 650 °C. Most of the processes that grew the metal burn the ligands of Ru, Rh or Ir, and none confirms the model's growth from a chloride, or of a silicide or an aluminide.", "The model also missed our pass mark on published processes for Co, Cu, Ni, Pt, W and four nitrides, with no silicide or aluminide among them. They were listed beforehand, but the model was then changed after runs on closely related cycles, and a few weren't calculated. In rev-vdW-DF2 it grew the metal in 13 of 15 that did (7 if every adsorbate crowds every other, and 4 in RPBE), though two of those were only a Cu precursor's own decomposition. The count stayed at 13 until more of nitrogen's steps were added, which made it 14, but that came after these results had been seen, so the gain is no test. It grew the metal in just 2 of 12 more that had been set aside as poorer tests. It grew a conducting nitride in 2 of 10 that did, and only from 450 °C. Of 28 that gave an oxide, another nitride or nothing, it wrongly grew the conductor in 11 (4 with that crowding), and nothing in 14. With O₂ or O₃ as the only co-reactant, all 12 processes of Co, Cu, Ni and W really gave oxides, but it gave the metal in 7. It was off by a mean 122 K (23% of the absolute temperature; +89 K with its sign) in 11 lowest reported temperatures of growth, most of all on the nitrides, against 79 K for guessing their median. In 11 temperatures of decomposition, many only bounds and none on Cu or Ni, it was off by 264 K (51%; +264 K), or 135 K (26%; +84 K) with graphite, against 66 K. Those figures count as 650 °C the 2 that didn't grow below that, and the 7 that didn't decompose (1 with graphite).", "Against the tabulated enthalpies of 26 whole reactions of 12 precursors (halides, carbonyls and RuO₄), for each molecule of precursor, the mean absolute error was 1.57 eV (47% of the mean size) in rev-vdW-DF2, 1.59 (47%) in r²SCAN+rVV10, 1.94 (57%) in optB88-vdW and 1.76 (52%) in RPBE. Every one was too far uphill in every method, so the methods' spread doesn't show this error. VASP repeated three of them in all but RPBE, and was a further 0.05 to 0.36 eV uphill (2% to 13% of the error). In rev-vdW-DF2, 93 differences between them of over 0.3 eV (5.1 on average) were 15% off, and 95% had the right sign. So rev-vdW-DF2 missed our pass mark (0.5 eV and 15%). For 3 that burn two precursors' ligands, the mean absolute error was 5.53 eV (8.9% of the mean size) in rev-vdW-DF2, 4.46 (7.1%) in r²SCAN+rVV10, 5.67 (9.1%) in optB88-vdW and 4.88 (7.8%) in RPBE. So rev-vdW-DF2 missed our pass mark (the same).", "Against 15 barriers of small molecules on Ru, Rh, Ir and NiAl, derived from measurements (three are those of functionals that match molecular beams, one of them RPBE), the mean absolute error was 0.41 eV (46% of the mean size) in rev-vdW-DF2, 0.50 (55%) in r²SCAN+rVV10, 0.35 (39%) in optB88-vdW and 0.16 (18%) in RPBE. On average rev-vdW-DF2 put the 7 from the gas 0.56 eV (77%) too low, the 5 splittings on the surface 0.29 eV (31%) too low and the 3 recombinations 0.28 eV (22%) too high. In rev-vdW-DF2, 29 differences between them of over 0.2 eV (0.87 on average) were 58% off, and 86% had the right sign. So rev-vdW-DF2 missed our pass mark (0.2 eV and 25%, with differences under 50% off and 85% right in sign). RPBE met it. Trends between faces are barely tested. No measured case had a halogen, a precursor or a large ligand, or was on Mo or a silicide.", "Against 9 binding energies of H, O and small molecules on Ru, Rh and Ir, derived from measurements, the mean absolute error was 0.33 eV (29% of the mean size) in rev-vdW-DF2, 0.49 (43%) in r²SCAN+rVV10, 0.33 (29%) in optB88-vdW and 0.29 (25%) in RPBE. In rev-vdW-DF2, all of them were too strong. RPBE's error is mostly that of NH₃ and two alkanes, which it binds too weakly or not at all. In rev-vdW-DF2, 7 differences between them of over 0.2 eV (0.61 on average) were 25% off, and 100% had the right sign. So rev-vdW-DF2 missed our pass mark (0.2 eV and 25%, with differences under 50% off and 85% right in sign). Trends between faces are barely tested. No measured case had a halogen, a precursor or a large ligand, or was on Mo or a compound."], "this_network": {"fragments": 81, "steps": {"with a saddle": 136, "with no saddle on their lowest proposed path": 2, "with an estimated top": 6}, "layers": 12}, "how_steps_are_given": "Each functional's list is the reaction energy and the barrier (electronic, in eV), and log10 of the rate constant per second at 200, 300 and 400 °C. All are for the bare face, and count from reactants that lie apart, so crowding changes them. A rate is the constant times each reactant's coverage, and a landing's is for one site at its dose's pressure. The bonds and the prefactor are rev-vdW-DF2's, and the prefactor goes with the electronic barrier at 300 °C. The lists of fastest steps rank only scissions, chosen transfers and desorption, and not additions or most other reverse steps, which may be faster.", "cycle": {"simulation": "rev-vdW-DF2's at 300 °C", "outcome": "self-limited growth", "its last cycle's balance for each Co atom, to two figures, without traces but with side reactions, which an endless supply of gas can make huge": "CoCp(CO)2(g) + 120 CH3OH(g) + 7.2 O2(g) → Co(s) + 9.2 CO2(g) + 0.077 C2H2(g) + 120 CO(g) + 240 H2(g) + 0.52 H2O(g)", "route": "One closed route along that cycle's net flows, for one unit of Co. Others run beside it, so its net reaction needn't be the balance. On balance this route takes up no CH3OH.", "net": {"reaction": "CoCp(CO)2(g) + 5 O2(g) → Co(s) + 5 CO2(g) + 2 CO(g) + 5/2 H2(g)", "electronic energy, and free energy at 200, 300 and 400 °C with each gas at 1 bar, in eV": {"rev-vdW-DF2": [-18.58, -20.96, -21.38, -21.8], "r²SCAN+rVV10": [-18.3, -20.68, -21.09, -21.52], "optB88-vdW": [-18.79, -21.17, -21.59, -22.01], "RPBE": [-18.53, -20.91, -21.33, -21.75]}, "agreement": "The functionals agree on the sign at 300 °C, where they differ by up to 0.50 eV, or 2% of its mean size.", "by_other_methods": {"about": "Enthalpy at 298 K, partly from measurement. The gases and the solid's free atoms are in each method, in Gaussians, with rev-vdW-DF2's vibrations. The atoms condense by their elements' measured enthalpies of sublimation (CRC Handbook, 2000), and a compound forms from its elements in rev-vdW-DF2. It has no spin–orbit coupling, whose lowering of a heavy atom would put deposition further downhill. No rate or simulation uses it. Against the tabulated enthalpies of 12 reductions of gaseous halides and oxides by H₂, the mean absolute error was 0.46 eV (20% of the mean size) in ωB97M-V, 0.55 (23%) in ωB97M(2) and 0.35 (15%) in CCSD(T). So ωB97M-V missed our pass mark (0.5 eV and 15%). On the 26 reactions by which the slabs' methods were checked, the mean absolute error was 0.72 eV (21% of the mean size) in ωB97M-V, 0.85 (25%) in ωB97M(2) and 0.32 (9.4%) in CCSD(T). On the 3 that burn ligands, the mean absolute error was 1.68 eV (2.7% of the mean size) in ωB97M-V, 1.68 (2.7%) in ωB97M(2) and 0.32 (2.1%) in CCSD(T) (on the 1 that gave a value). No scored case had Rh or Ir. The double hybrid ωB97M(2) can break down on Ni and Co complexes: it gives 4.0 eV for Ni(CO)4 → Ni + 4 CO, over twice CCSD(T)'s 1.9. No scored case had Co.", "enthalpy_at_25_°C_eV": {"ωB97M-V": -21.33, "ωB97M(2)": -18.47}}}, "doses": [{"dose": "CoCp(CO)2", "sum": "CoCp(CO)2(g) → Co(s) + CCHCC* + 2 CO(g) + 2 H2(g) + C*", "steps": [{"step": "CoCp(CO)2(g) → CoCp(CO)2*", "rev-vdW-DF2": [-2.57, 0.0, 3.8, 3.7, 3.7], "r²SCAN+rVV10": [-2.7, 0.0, 3.8, 3.7, 3.7], "optB88-vdW": [-2.45, 0.0, 3.8, 3.7, 3.7], "RPBE": [-0.46, 0.0, 2.6, 1.9, 1.4]}, {"step": "CoCp(CO)2* → CoCp(CO)* + CO*", "rev-vdW-DF2": [-0.28, 0.16, 11.4, 11.7, 11.9], "r²SCAN+rVV10": [-0.15, 0.21, 10.9, 11.3, 11.5], "optB88-vdW": [-0.33, 0.13, 11.7, 12.0, 12.1], "RPBE": [-0.56, 0.12, 11.9, 12.1, 12.2], "bonds_at_the_saddle": "Co–C 2.24 Å", "log10_prefactor": 13.1}, {"step": "CoCp(CO)* → Co(Cp)* + CO*", "rev-vdW-DF2": [0.2, 0.35, 9.2, 9.9, 10.4], "r²SCAN+rVV10": [0.2, 0.41, 8.5, 9.3, 9.9], "optB88-vdW": [0.16, 0.29, 9.8, 10.4, 10.8], "RPBE": [0.03, 0.27, 10.1, 10.6, 11.0], "bonds_at_the_saddle": "Co–C 2.51 Å", "log10_prefactor": 13.0}, {"step": "Co(Cp)* → Co* + (Cp)*", "rev-vdW-DF2": [0.11, 0.52, 7.3, 8.1, 8.6], "r²SCAN+rVV10": [0.1, 0.55, 7.0, 7.9, 8.5], "optB88-vdW": [0.24, 0.66, 5.8, 6.9, 7.6], "RPBE": [0.72, 1.23, -0.3, 1.8, 3.3], "bonds_at_the_saddle": "Co–C 2.63 Å", "log10_prefactor": 12.6}, {"step": "(Cp)* → CHCHCHCHCH*", "rev-vdW-DF2": [0.26, 0.79, 4.8, 6.2, 7.1], "r²SCAN+rVV10": [0.16, 0.94, 3.3, 4.9, 6.0], "optB88-vdW": [0.36, 0.86, 4.1, 5.6, 6.6], "RPBE": [0.47, 0.93, 3.3, 4.9, 6.1], "bonds_at_the_saddle": "C–C 2.02 Å", "log10_prefactor": 13.1}, {"step": "CHCHCHCHCH* → CHCHCHCHC* + H*", "rev-vdW-DF2": [-0.18, 0.32, 10.5, 11.0, 11.4], "r²SCAN+rVV10": [0.11, 0.69, 6.6, 7.8, 8.6], "optB88-vdW": [-0.21, 0.32, 10.5, 11.0, 11.4], "RPBE": [-0.18, 0.37, 10.0, 10.6, 11.0], "bonds_at_the_saddle": "C–H 1.63 Å", "log10_prefactor": 13.9}, {"step": "CHCHCHCHC* → CHCHCCHC* + H*", "rev-vdW-DF2": [0.07, 0.57, 8.5, 9.3, 9.9], "r²SCAN+rVV10": [0.12, 0.66, 7.5, 8.5, 9.2], "optB88-vdW": [0.15, 0.66, 7.5, 8.5, 9.2], "RPBE": [0.22, 0.74, 6.7, 7.8, 8.6], "bonds_at_the_saddle": "C–H 1.63 Å", "log10_prefactor": 14.3}, {"step": "CHCHCCHC* → CHCCHC* + CH*", "rev-vdW-DF2": [0.11, 1.13, 1.8, 3.9, 5.3], "r²SCAN+rVV10": [0.35, 1.35, -0.5, 1.9, 3.6], "optB88-vdW": [0.16, 1.21, 1.0, 3.2, 4.7], "RPBE": [0.17, 1.21, 0.9, 3.1, 4.7], "bonds_at_the_saddle": "C–C 1.97 Å", "log10_prefactor": 13.8}, {"step": "CHCCHC* → CCHCC* + H*", "rev-vdW-DF2": [0.37, 1.17, 2.4, 4.4, 5.8], "r²SCAN+rVV10": [0.25, 1.31, 0.9, 3.1, 4.7], "optB88-vdW": [0.38, 1.19, 2.2, 4.2, 5.6], "RPBE": [0.41, 1.26, 1.5, 3.6, 5.1], "bonds_at_the_saddle": "C–H 1.69 Å", "log10_prefactor": 14.7}, {"step": "CO* → CO(g)", "times": "2", "rev-vdW-DF2": [1.79, 1.79, -2.8, 0.4, 2.6], "r²SCAN+rVV10": [1.69, 1.69, -1.8, 1.2, 3.3], "optB88-vdW": [1.71, 1.71, -2.0, 1.0, 3.2], "RPBE": [1.22, 1.22, 3.2, 5.3, 6.8], "log10_prefactor": 16.1}, {"step": "CH* → C* + H*", "rev-vdW-DF2": [0.28, 1.03, 3.3, 5.1, 6.3], "r²SCAN+rVV10": [0.4, 1.22, 1.3, 3.4, 4.9], "optB88-vdW": [0.33, 1.09, 2.7, 4.5, 5.9], "RPBE": [0.44, 1.2, 1.6, 3.6, 5.1], "bonds_at_the_saddle": "C–H 1.66 Å", "log10_prefactor": 14.2}, {"step": "2 H* → H2*, with no saddle by assumption", "times": "2", "note": "Many starts of H2* fell apart as they relaxed on the learned potential PET-MAD, so the simulation lets it split and rejoin with no saddle, beside any path that has one. DFT didn't test that.", "reaction_energy_eV": {"rev-vdW-DF2": 0.81, "r²SCAN+rVV10": 0.94, "optB88-vdW": 0.78, "RPBE": 0.78}}, {"step": "H2* → H2(g)", "times": "2", "rev-vdW-DF2": [0.29, 0.29, 11.6, 12.0, 12.3], "r²SCAN+rVV10": [0.34, 0.34, 11.0, 11.6, 11.9], "optB88-vdW": [0.22, 0.22, 12.4, 12.7, 12.9], "RPBE": [0.02, 0.02, 13.0, 13.1, 13.1], "log10_prefactor": 14.6}, {"step": "Co* → Co(s)", "reaction_energy_eV": {"rev-vdW-DF2": -1.03, "r²SCAN+rVV10": -0.95, "optB88-vdW": -0.98, "RPBE": -0.94}}]}, {"dose": "O2", "sum": "CCHCC* + 5 O2(g) + C* → 5 CO2(g) + 1/2 H2(g)", "steps": [{"step": "CCHCC* → CHC* + C2*", "rev-vdW-DF2": [0.23, 1.18, 1.1, 3.3, 4.8], "r²SCAN+rVV10": [0.07, 1.17, 1.2, 3.4, 4.9], "optB88-vdW": [0.24, 1.2, 0.9, 3.1, 4.6], "RPBE": [0.28, 1.25, 0.4, 2.7, 4.3], "bonds_at_the_saddle": "C–C 1.99 Å", "log10_prefactor": 13.7}, {"step": "O2(g) → O2*", "times": "5", "rev-vdW-DF2": [-0.83, 0.0, 5.2, 5.1, 5.1], "r²SCAN+rVV10": [-0.85, 0.0, 5.2, 5.1, 5.1], "optB88-vdW": [-0.87, 0.0, 5.2, 5.1, 5.1], "RPBE": [-0.15, 0.0, 3.5, 3.3, 3.3]}, {"step": "O2* → 2 O*, with no saddle by assumption", "times": "5", "note": "Many starts of O2* fell apart as they relaxed on the learned potential PET-MAD, so the simulation lets it split and rejoin with no saddle, beside any path that has one. DFT didn't test that.", "reaction_energy_eV": {"rev-vdW-DF2": -4.69, "r²SCAN+rVV10": -4.82, "optB88-vdW": -4.71, "RPBE": -4.36}}, {"step": "CHC* + O* → CHCO*", "rev-vdW-DF2": [0.42, 1.87, -6.5, -3.1, -0.6], "r²SCAN+rVV10": [0.45, 2.01, -8.1, -4.3, -1.7], "optB88-vdW": [0.45, 1.89, -6.7, -3.3, -0.8], "RPBE": [0.21, 1.84, -6.2, -2.8, -0.4], "bonds_at_the_saddle": "C–O 1.80 Å", "log10_prefactor": 13.4}, {"step": "CHCO* → CO* + CH*", "rev-vdW-DF2": [-0.47, 0.44, 8.9, 9.7, 10.2], "r²SCAN+rVV10": [-0.01, 0.66, 6.5, 7.7, 8.5], "optB88-vdW": [-0.53, 0.42, 9.1, 9.8, 10.3], "RPBE": [-0.51, 0.37, 9.6, 10.3, 10.7], "bonds_at_the_saddle": "C–C 1.76 Å", "log10_prefactor": 13.5}, {"step": "C2* + O* → CCO*", "rev-vdW-DF2": [-0.07, 1.82, -6.0, -2.6, -0.3], "r²SCAN+rVV10": [0.1, 2.09, -8.9, -5.0, -2.3], "optB88-vdW": [-0.12, 1.86, -6.3, -2.9, -0.5], "RPBE": [-0.59, 1.84, -6.2, -2.8, -0.4], "bonds_at_the_saddle": "C–O 1.77 Å", "log10_prefactor": 13.4}, {"step": "CCO* → CO* + C*", "rev-vdW-DF2": [-0.18, 0.66, 6.0, 7.2, 8.0], "r²SCAN+rVV10": [0.4, 1.04, 1.9, 3.8, 5.1], "optB88-vdW": [-0.12, 0.72, 5.4, 6.6, 7.5], "RPBE": [0.2, 0.88, 3.6, 5.2, 6.3], "bonds_at_the_saddle": "C–C 1.79 Å", "log10_prefactor": 12.9}, {"step": "CH* + O* → HCO*", "rev-vdW-DF2": [0.82, 1.47, -2.3, 0.4, 2.4], "r²SCAN+rVV10": [0.61, 1.36, -1.2, 1.3, 3.1], "optB88-vdW": [0.83, 1.5, -2.7, 0.1, 2.1], "RPBE": [0.67, 1.46, -2.2, 0.5, 2.4], "bonds_at_the_saddle": "C–O 1.78 Å", "log10_prefactor": 13.3}, {"step": "HCO* → CO* + H*", "rev-vdW-DF2": [-1.08, 0.18, 11.8, 12.1, 12.3], "r²SCAN+rVV10": [-1.0, 0.28, 10.7, 11.2, 11.5], "optB88-vdW": [-1.05, 0.18, 11.8, 12.0, 12.3], "RPBE": [-1.19, 0.15, 12.1, 12.3, 12.5], "bonds_at_the_saddle": "C–H 1.12 Å", "log10_prefactor": 13.6}, {"step": "C* + O* → CO*", "times": "2", "rev-vdW-DF2": [-0.54, 1.74, -5.0, -1.8, 0.5], "r²SCAN+rVV10": [-0.79, 1.6, -3.5, -0.6, 1.5], "optB88-vdW": [-0.55, 1.76, -5.2, -1.9, 0.4], "RPBE": [-0.97, 1.66, -4.1, -1.0, 1.1], "bonds_at_the_saddle": "C–O 1.80 Å", "log10_prefactor": 13.5}, {"step": "CO* + O* → CO2*", "times": "5", "rev-vdW-DF2": [1.2, 1.43, -2.2, 0.5, 2.4], "r²SCAN+rVV10": [1.07, 1.16, 0.7, 2.8, 4.4], "optB88-vdW": [1.15, 1.41, -2.0, 0.6, 2.5], "RPBE": [0.49, 1.3, -0.8, 1.6, 3.3], "bonds_at_the_saddle": "O–C 1.59 Å", "log10_prefactor": 13.0}, {"step": "CO2* → CO2(g)", "times": "5", "rev-vdW-DF2": [0.16, 0.16, 12.5, 12.6, 12.7], "r²SCAN+rVV10": [0.23, 0.23, 11.7, 12.0, 12.1], "optB88-vdW": [0.21, 0.21, 11.9, 12.1, 12.3], "RPBE": [-0.07, 0.0, 13.0, 13.1, 13.1], "log10_prefactor": 14.0}, {"step": "2 H* → H2*, with no saddle by assumption", "times": "1/2", "values": "as above"}, {"step": "H2* → H2(g)", "times": "1/2", "values": "as above"}]}]}, "competing_reactions": {"fastest_steps_of_each_reactant_and_ligand": {"CoCp(CO)2*": [{"step": "CoCp(CO)2* → CoCp(CO)* + CO*", "values": "as above"}, {"step": "CoCp(CO)2* → Co(cyclo[CCHCHCHCH])(CO)2* + H*", "rev-vdW-DF2": [-0.09, 0.84, 5.9, 7.3, 8.2], "r²SCAN+rVV10": [-0.01, 0.93, 5.1, 6.5, 7.6], "optB88-vdW": [0.01, 0.95, 4.8, 6.3, 7.4], "RPBE": [0.47, 1.12, 3.0, 4.9, 6.1], "bonds_at_the_saddle": "C–H 1.59 Å", "log10_prefactor": 14.7}, {"step": "CoCp(CO)2* + O* → CoCp(CO)* + CO2*", "note": "Its top isn't a converged saddle, but is held where a learned potential's was.", "rev-vdW-DF2": [0.91, 0.94, 3.2, 5.0, 6.2], "r²SCAN+rVV10": [0.93, 0.93, 4.6, 6.2, 7.3], "optB88-vdW": [0.82, 0.89, 3.7, 5.4, 6.6], "RPBE": [-0.07, 0.63, 6.5, 7.7, 8.6], "log10_prefactor": 13.3}, {"step": "CoCp(CO)2* → CoCp(CO)2(g)", "rev-vdW-DF2": [2.57, 2.57, -8.3, -3.6, -0.3], "r²SCAN+rVV10": [2.7, 2.7, -9.7, -4.7, -1.3], "optB88-vdW": [2.45, 2.45, -7.0, -2.5, 0.6], "RPBE": [0.46, 0.46, 13.0, 13.1, 13.1], "log10_prefactor": 19.0}], "O2*": [{"step": "O2* → 2 O*", "note": "Its lowest proposed path had no saddle. Any further barrier is the height of a pose on that path over the lowest one.", "rev-vdW-DF2": [-4.69, 0.0, 13.0, 13.1, 13.1], "r²SCAN+rVV10": [-4.82, 0.0, 13.0, 13.1, 13.1], "optB88-vdW": [-4.71, 0.0, 13.0, 13.1, 13.1], "RPBE": [-4.36, 0.0, 13.0, 13.1, 13.1], "log10_prefactor": 13.1}, {"step": "O2* → O2(g)", "rev-vdW-DF2": [0.83, 0.83, 7.4, 8.8, 9.8], "r²SCAN+rVV10": [0.85, 0.85, 7.2, 8.7, 9.7], "optB88-vdW": [0.87, 0.87, 7.0, 8.5, 9.5], "RPBE": [0.15, 0.15, 13.0, 13.1, 13.1], "log10_prefactor": 16.1}], "CH3OH*": [{"step": "CH3OH* → CH3OH(g)", "rev-vdW-DF2": [0.57, 0.57, 10.5, 11.3, 11.9], "r²SCAN+rVV10": [0.7, 0.7, 9.1, 10.2, 10.9], "optB88-vdW": [0.61, 0.61, 10.0, 11.0, 11.6], "RPBE": [0.0, 0.0, 13.0, 13.1, 13.1], "log10_prefactor": 16.4}, {"step": "CH3OH* → CH3O* + H*", "rev-vdW-DF2": [-0.81, 0.79, 6.4, 7.6, 8.4], "r²SCAN+rVV10": [-1.05, 0.79, 6.4, 7.6, 8.4], "optB88-vdW": [-0.78, 0.85, 5.9, 7.1, 8.0], "RPBE": [-0.53, 0.97, 4.6, 6.1, 7.1], "bonds_at_the_saddle": "O–H 1.30 Å", "log10_prefactor": 14.6}, {"step": "CH3OH* → CH2OH* + H*", "rev-vdW-DF2": [0.03, 0.86, 4.4, 5.7, 6.7], "r²SCAN+rVV10": [-0.05, 0.94, 3.6, 5.0, 6.1], "optB88-vdW": [0.16, 0.97, 3.3, 4.8, 5.9], "RPBE": [0.41, 1.14, 1.5, 3.3, 4.6], "bonds_at_the_saddle": "C–H 1.52 Å", "log10_prefactor": 13.3}], "(Cp)*": [{"step": "(Cp)* → CHCHCHCHCH*", "values": "as above"}, {"step": "(Cp)* → cyclo[CCHCHCHCH]* + H*", "rev-vdW-DF2": [0.62, 1.12, 3.0, 4.9, 6.2], "r²SCAN+rVV10": [0.69, 1.36, 0.4, 2.7, 4.4], "optB88-vdW": [0.66, 1.16, 2.5, 4.5, 5.8], "RPBE": [0.69, 1.21, 2.0, 4.0, 5.5], "bonds_at_the_saddle": "C–H 1.81 Å", "log10_prefactor": 14.7}, {"step": "(Cp)* + O* → cyclo[CCHCHCHCH]* + OH*", "rev-vdW-DF2": [0.93, 1.4, -0.5, 1.8, 3.5], "r²SCAN+rVV10": [0.81, 1.21, 1.5, 3.5, 5.0], "optB88-vdW": [0.95, 1.45, -1.1, 1.4, 3.2], "RPBE": [0.93, 1.43, -0.8, 1.6, 3.3], "bonds_at_the_saddle": "C–H 1.54 Å, H–O 1.16 Å", "log10_prefactor": 14.2}], "CO*": [{"step": "CO* → CO(g)", "values": "as above"}, {"step": "CO* → C* + O*", "rev-vdW-DF2": [0.54, 2.28, -11.9, -7.7, -4.8], "r²SCAN+rVV10": [0.79, 2.39, -13.0, -8.7, -5.6], "optB88-vdW": [0.55, 2.31, -12.1, -7.9, -5.0], "RPBE": [0.97, 2.62, -15.5, -10.7, -7.3], "bonds_at_the_saddle": "C–O 1.80 Å", "log10_prefactor": 12.4}]}, "the_precursor_alone": {"about": "One dose and purge of the precursor on the clean face at 400 °C, in rev-vdW-DF2's simulation.", "gases_given_off_less_taken_up_per_nm2": {"CO(g)": 6.7, "H2(g)": 6.7, "CoCp(CO)2(g)": -3.4, "C2H2(g)": 0.14, "CpH(g)": 0.016}, "left_on_each_nm2": {"C*": 4.0, "CCHCC*": 3.1}, "one_of_its_routes": "CoCp(CO)2(g) → Co(s) + CCHCC* + 2 CO(g) + 2 H2(g) + C*", "steps": [{"step": "CoCp(CO)2(g) → CoCp(CO)2*", "values": "as above"}, {"step": "CoCp(CO)2* → CoCp(CO)* + CO*", "values": "as above"}, {"step": "CoCp(CO)* → Co(Cp)* + CO*", "values": "as above"}, {"step": "Co(Cp)* → Co* + (Cp)*", "values": "as above"}, {"step": "(Cp)* → CHCHCHCHCH*", "values": "as above"}, {"step": "CHCHCHCHCH* → CHCHCHCHC* + H*", "values": "as above"}, {"step": "CHCHCHCHC* → CHCHCCHC* + H*", "values": "as above"}, {"step": "CHCHCCHC* → CHCCHC* + CH*", "values": "as above"}, {"step": "CHCCHC* → CCHCC* + H*", "values": "as above"}, {"step": "CO* → CO(g)", "times": "2", "values": "as above"}, {"step": "CH* → C* + H*", "values": "as above"}, {"step": "2 H* → H2*, with no saddle by assumption", "times": "2", "values": "as above"}, {"step": "H2* → H2(g)", "times": "2", "values": "as above"}, {"step": "Co* → Co(s)", "values": "as above"}]}, "by_thermodynamics": {"about": "Each reactant's most favourable overall reaction by itself or with the film, whatever its rate, among the calculated solids and this network's gases, by rev-vdW-DF2's free energy at 300 °C.", "CoCp(CO)2": {"reaction": "CoCp(CO)2(g) → Co(s) + 19/4 C(s) + CO2(g) + 5/4 CH4(g)", "electronic energy, and free energy at 200, 300 and 400 °C with each gas at 1 bar, in eV": {"rev-vdW-DF2": [-3.09, -3.58, -3.67, -3.76], "r²SCAN+rVV10": [-3.39, -3.88, -3.97, -4.06], "optB88-vdW": [-3.12, -3.61, -3.7, -3.79], "RPBE": [-2.35, -2.84, -2.94, -3.02]}, "agreement": "The functionals agree on the sign at 300 °C, where they differ by up to 1.03 eV, or 29% of its mean size."}, "O2": {"reaction": "3/2 Co(s) + O2(g) → 1/2 Co3O4(s)", "electronic energy, and free energy at 200, 300 and 400 °C with each gas at 1 bar, in eV": {"rev-vdW-DF2": [-4.09, -3.09, -2.89, -2.7], "r²SCAN+rVV10": [-5.02, -4.02, -3.82, -3.63], "optB88-vdW": [-4.46, -3.46, -3.26, -3.07], "RPBE": [-3.03, -2.03, -1.83, -1.63]}, "agreement": "The functionals agree on the sign at 300 °C, where they differ by up to 1.99 eV, or 67% of its mean size."}, "CH3OH": {"reaction": "CH3OH(g) → 1/4 CO2(g) + 3/4 CH4(g) + 1/2 H2O(g)", "electronic energy, and free energy at 200, 300 and 400 °C with each gas at 1 bar, in eV": {"rev-vdW-DF2": [-0.68, -0.99, -1.04, -1.09], "r²SCAN+rVV10": [-0.7, -1.01, -1.06, -1.11], "optB88-vdW": [-0.68, -0.99, -1.04, -1.1], "RPBE": [-0.78, -1.09, -1.15, -1.2]}, "agreement": "The functionals agree on the sign at 300 °C, where they differ by up to 0.11 eV, or 10% of its mean size."}}, "decomposition_in_the_gas": {"method": "Single points in Gaussian bases in our DFT code, on PBE0-D3(BJ) structures, for the single steps that a search with the learned potential OrbMol-v2 found likeliest. Saddles have transition-state theory's rates, and bonds that break without one a ceiling, from rejoining at every collision. The rates are for 10 Pa of the vapour in 100 Pa of N2, and are forward ones alone, so less is lost where the products rejoin. Surfaces, chains and routes of several steps aren't counted, and can be far faster. Against 5 measured rates of silanes' and aluminium alkyls' eliminations at high pressure, the rates were off by a mean factor of 18.1 in ωB97M-V, 19.8 in PBE0-D3(BJ) and 86.0 in r²SCAN-D4. As free-energy barriers, in ωB97M-V, 8 differences between them of over 0.2 eV (0.68 on average) were 29% off, and 100% had the right sign. So ωB97M-V missed our pass mark (tenfold, with differences under 50% off and 85% right in sign). No transition metal's rate was checked, nor the slowing at low pressure. These rates aren't in the simulation.", "CoCp(CO)2": {"fastest_at_400_°C": "CoCp(CO)2 → CoCp(CO) + CO", "doubts": ["Some of these results are doubtful; see the notes after them."], "log10 of a ceiling on the calculated channels' forward rate per second at 200, 300 and 400 °C": {"ωB97M-V": [4.1, 5.4, 6.0], "PBE0-D3(BJ)": [2.8, 4.5, 5.5], "r²SCAN-D4": [-2.6, 1.0, 3.4], "ωB97M(2)": [-14.5, -8.8, -4.8], "CCSD(T)": [-1.1, 2.2, 4.2]}, "notes_on_the_results": {"doubts": ["The fastest channel, CoCp(CO)2 → CoCp(CO) + CO, needs a change of spin, so its real rate may be lower by many powers of ten.", "ωB97M-V's energy of CoCp(CO)2 → CoCp(CO) + CO is 66 kJ/mol below CCSD(T)'s 187 (both electronic), so the main value is unsure.", "The energy of CoCp(CO)2 → CoCp(CO) + CO by ωB97M(2) lies 108 kJ/mol outside the other functionals' 121 to 201 (all electronic). Either side may be wrong."]}}, "O2": {"fastest_at_400_°C": "O2 → 2 O", "log10 of a ceiling on the calculated channels' forward rate per second at 200, 300 and 400 °C": {"ωB97M-V": [-48.3, -38.7, -32.0], "PBE0-D3(BJ)": [-49.1, -39.4, -32.5], "r²SCAN-D4": [-51.4, -41.2, -34.1], "ωB97M(2)": [-47.9, -38.4, -31.7], "CCSD(T)": [-45.8, -36.6, -30.2]}}, "CH3OH": {"fastest_at_400_°C": "CH3OH → CH3 + OH", "log10 of a ceiling on the calculated channels' forward rate per second at 200, 300 and 400 °C": {"ωB97M-V": [-27.2, -20.1, -15.0], "PBE0-D3(BJ)": [-26.3, -19.3, -14.4], "r²SCAN-D4": [-24.5, -17.9, -13.2], "ωB97M(2)": [-27.5, -20.3, -15.2], "CCSD(T)": [-26.8, -19.7, -14.8]}}}}, "simulated_growth": {"about": "Simulated every 25 °C. Growth is the metal's atoms a nm² in the last cycle, and counts from 0.15. It's unlimited, as in chemical vapour deposition, if it's over 30 or if a dose of the precursor by itself still deposits over a quarter as much after 200 to 1,900 s of it, on the shared steps, which lack any traps or routes that this cycle's add. That deposit may then still be changing, by tenfold or more. What one reactant deposits otherwise is named at about that share, and etching is a net loss of the metal. Such rates assume an endless supply of gas. Self-limited growth needn't be saturated, since the cycle may clear the residues that stop a reactant by itself. A window is where growth is self-limited, the metal's share of the deposit is within 9 at.% of the film's, the precursor doesn't go on depositing with its residues, and no foreign solid is named. One is named only if it's favoured at the end of every dose (in unlimited growth, of the precursor's), among the elements and the incomplete set of compounds, nearly all binary, that were calculated. The face also has to hold over one atom a nm² of each of its foreign elements, even if only in whole ligands, so a solid may be favoured within a window too. Of several, the one that gains most for each of its atoms is named, though another may be more stable. Where the cycles swing, and no solid passes that test in all of them, one that passes it in over half of them is named. All four functionals put every checked deposition from a halide, a carbonyl or RuO4 too far uphill, by about half of its enthalpy's mean size, so a lack of growth, or etching, may be false even where they agree.", "doubt": "With no Hubbard U, rev-vdW-DF2 forms CoO from its elements with a static energy of -1.58 eV, 32% less in size than r²SCAN+rVV10's -2.33, so it may miss an oxide. The precursor's carbon has no sink in the model's main runs, so any that stays shuts the face, and limits the growth by assumption. A lack of deposition by the precursor alone, or a window's upper end, is therefore no sign that it's stable. In the other limit, if its carbon can also become graphite with no barrier, which may be too easy, the precursor alone first goes on depositing at 225 °C in rev-vdW-DF2. Only bare C atoms and chains become graphite, so any other fragments can jam the face, and delay that by over 100 K. CoO leaves as fast as its vapour pressure in the model allows at 650 °C in RPBE. That rate is an upper bound, and the pressure can be several powers of ten off, so any etching, onset or end of growth there is unsure. At 175 °C in rev-vdW-DF2; 200 °C in r²SCAN+rVV10 the cycles don't settle, but swing, and their mean is given. Such swings need the model's uniform layer, and may not be real. Near or below the simulated amounts of C*, DFT's layers rebuild the face or react, so their saturation is unsure, and a real face may go on reacting. Whether rev-vdW-DF2 has a window rests on which adsorbates are assumed to crowd each other.", "rev-vdW-DF2": {"outcomes": {"50 to 150 °C": "no growth of Co, with solid Co3O4 favoured", "175 °C": "self-limited growth, with solid C favoured", "200 to 650 °C": "self-limited growth"}, "°C": [100, 150, 200, 250, 300, 350, 400], "Co in a cycle": [0, 0, 3.7, 3.6, 3.3], "Co from the precursor alone, with no sink for its carbon": [0, 0, 0, 0, 0, 0, 0], "Co from the precursor alone, if its residues can form solids, and its carbon graphite, with no barrier": [0, 0, 0.018, 4.1, 6.5, 16, 150], "where_the_layer_swings_from_cycle_to_cycle_so_that_the_last_ones'_mean_is_given": "175 to 200 °C", "C left in broken ligands by its first dose": [9.5, 17, 17, 17, 16, 16, 16], "at_150_°C_where_the_cycles_give_no_growth": {"left_on_each_nm2": {"O*": 17, "CoO(Cp)*": 1.6, "CCHCC*": 1.1, "CCHCHCHC*": 0.48}}}, "r²SCAN+rVV10": {"outcomes": {"50 to 175 °C": "no growth of Co, with solid Co3O4 favoured", "200 to 225 °C": "self-limited growth, with solid C favoured", "250 to 650 °C": "self-limited growth"}, "°C": [100, 150, 200, 250, 300, 350, 400], "Co in a cycle": [0, 0, 4.0], "Co from the precursor alone, with no sink for its carbon": [0, 0, 0, 0, 0, 0, 0], "Co from the precursor alone, if its residues can form solids, and its carbon graphite, with no barrier": [0, 0, 0, 0.029, 6.4, 10, 55], "earlier_cycles_that_did_grow_where_the_last_doesn't,_if_ten_or_more": {"75 °C": 61}, "where_the_layer_swings_from_cycle_to_cycle_so_that_the_last_ones'_mean_is_given": "200 °C", "C left in broken ligands by its first dose": [11, 18, 18, 18, 17, 17, 17], "at_175_°C_where_the_cycles_give_no_growth": {"left_on_each_nm2": {"O*": 19, "CoO(Cp)*": 3.1, "CCHC*": 0.082}}}, "optB88-vdW": {"outcomes": {"50 to 200 °C": "no growth of Co, with solid Co3O4 favoured", "225 to 650 °C": "self-limited growth"}, "°C": [100, 150, 200, 250, 300, 350, 400], "Co in a cycle": [0, 0, 0, 3.5, 3.2, 2.4, 1.9], "Co from the precursor alone, with no sink for its carbon": [0, 0, 0, 0, 0, 0, 0], "Co from the precursor alone, if its residues can form solids, and its carbon graphite, with no barrier": [0, 0, 0, 0.14, 4.4, 17, 150], "where_the_layer_swings_from_cycle_to_cycle_so_that_the_last_ones'_mean_is_given": "225 °C", "C left in broken ligands by its first dose": [10, 17, 17, 17, 17, 16, 16], "at_200_°C_where_the_cycles_give_no_growth": {"left_on_each_nm2": {"O*": 16, "CoO(Cp)*": 3.1, "CCHCC*": 0.12}}}, "RPBE": {"outcomes": {"50 to 150 °C": "no growth of Co, with solid Co3O4 favoured", "175 °C": "no growth of Co, with solid C favoured", "200 to 325 °C": "no growth of Co, with solid Co3O4 favoured", "350 to 650 °C": "self-limited growth"}, "°C": [100, 150, 200, 250, 300, 350, 400], "Co in a cycle": [0, 0, 0, 0, 0, 2.7], "Co from the precursor alone, with no sink for its carbon": [0, 0.023, 0.014, 0.015, 0, 0, 0], "Co from the precursor alone, if its residues can form solids, and its carbon graphite, with no barrier": [0, 0.023, 0.014, 0.079, 0.82, 3.6, 32], "C left in broken ligands by its first dose": [0.02, 1.2, 10, 8.2, 7.4, 8.8, 9.8], "at_325_°C_where_the_cycles_give_no_growth": {"left_on_each_nm2": {"O*": 10, "CoO(Cp)*": 3.2}, "most_limiting_step": "The face is still slowly filling with C and O, of which the doses remove less than they bring."}}, "rev-vdW-DF2, if every adsorbate crowds every other": {"50 to 275 °C": "no growth of Co, with solid C favoured", "300 °C": "no growth of Co, with solid Co3O4 favoured", "325 to 375 °C": "self-limited growth, with solid C favoured", "400 to 600 °C": "no growth of Co, with solid Co3O4 favoured", "625 to 650 °C": "self-limited growth"}}, "one_simulated_cycle": {"about": "Cycle 3 of rev-vdW-DF2's simulation at 300 °C, on each nm². Only the largest amounts are given.", "doses": [{"dose": "CoCp(CO)2", "gases_given_off_less_taken_up": {"CO(g)": 6.6, "H2(g)": 6.2, "CoCp(CO)2(g)": -3.3, "C2H2(g)": 0.25, "CpH(g)": 0.06}, "left_after_its_purge": {"C*": 3.9, "CCHCC*": 3.1}}, {"dose": "O2", "gases_given_off_less_taken_up": {"O2(g)": -24, "CO2(g)": 16, "H2(g)": 1.0, "H2O(g)": 0.55}, "left_after_its_purge": {"O*": 14}}, {"dose": "CH3OH", "gases_given_off_less_taken_up": {"H2(g)": 780, "CH3OH(g)": -390, "CO(g)": 370, "CO2(g)": 14, "H2O(g)": 1.1, "HCHO(g)": 0.12}, "left_after_its_purge": {"C*": 0.78}}]}, "simulated_window_up_to_400_°C": {"rev-vdW-DF2": "200 to 400 °C", "r²SCAN+rVV10": "250 to 400 °C", "optB88-vdW": "225 to 400 °C", "RPBE": "350 to 400 °C", "agreement": "All have one, and share 350 to 400 °C.", "rev-vdW-DF2, if every adsorbate crowds every other": "none", "what the precursor's own deposition leaves of each window if its carbon can also become graphite with no barrier": {"rev-vdW-DF2": "200 °C", "r²SCAN+rVV10": "250 °C", "optB88-vdW": "225 to 250 °C", "RPBE": "none"}, "caveat": "Within rev-vdW-DF2's window, a long dose of the precursor by itself favours solid C. It might go on decomposing on that solid, which the model can't show, so a real window may end far lower.", "solids_within_a_cycle": "At 300 °C rev-vdW-DF2 favours solid C after CoCp(CO)2, by 1.14 eV an atom; and Co3O4 after O2, by 0.73 eV an atom; and C after CH3OH, by 0.45 eV an atom. The model keeps such atoms on top, for another dose to remove, so a real film may be less pure, or that solid.", "self-limited growth, without the window's other conditions": {"rev-vdW-DF2": "175 to 400 °C", "r²SCAN+rVV10": "200 to 400 °C", "optB88-vdW": "225 to 400 °C", "RPBE": "350 to 400 °C"}}}